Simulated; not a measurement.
{"formula": "FePdTeO6", "space_group": "P4_2nm", "property": "relaxed structure and formation energy", "method": {"name": "r²SCAN+U (U = 2.5 eV on Fe)", "program": "dft", "known_error": "On oxides and halides with a U in our tests, it missed measured formation enthalpies by 0.03 eV per atom and volumes by 1% on average. Its competing phases and elements may have used any of our builds. Put on one zero, their energies agreed within 0.13 meV per atom in nine of ten, but about one magnetic run in fifty ended in another state."}, "notes": ["A learned potential took the relaxation's first steps, and DFT finished it. No distortion of lower symmetry was looked for, except any that an order of spins or orbitals brings, so the crystal may be unstable against one.", "The values with spin–orbit coupling rest on a further run, with no atom moved and the spins started along c. All the others leave it out.", "The hull is built from a list of measured and predicted phases of these elements, in the same method. Most of those were relaxed by a learned potential and then loosely by DFT, which in a few left the potential's cell as it was.", "The energies of the metals with a U, and of O₂, F₂ and Cl₂, each have a shift that is fitted to measured formation enthalpies.", "A label such as O1 counts that element's sites, in the structure's order.", "Our list of phases has no other structure of this formula, so none was compared.", "r²SCAN+U can choose the wrong magnetic order, or give one to a crystal that really has none."], "caution": "Some of these results are doubtful; see the notes after them.", "structure": {"cell": {"a": 4.65, "c": 9.289}, "sites": [["Fe", "2a", 0, 0, 0], ["Pd", "2a", 0, 0, 0.331], ["Te", "2a", 0, 0, 0.6654], ["O", "4c", 0.1872, 0.1872, 0.8271], ["O", "4c", 0.1944, 0.1944, 0.508], ["O", "4c", 0.2044, 0.2044, 0.1592]], "relaxed_in": "r²SCAN+U (U = 2.5 eV on Fe)", "before_relaxation": {"source": "a calculated one from the Alexandria database", "space_group": "P4_2nm", "cell": {"a": 4.73, "c": 9.348}, "sites": [["Fe", "2a", 0, 0, 0], ["Pd", "2a", 0, 0, 0.3313], ["Te", "2a", 0, 0, 0.6659], ["O", "4c", 0.1866, 0.1866, 0.8284], ["O", "4c", 0.193, 0.193, 0.5047], ["O", "4c", 0.2005, 0.2005, 0.1602]]}}, "values": {"formation_energy_eV_per_atom": -1.126, "energy_above_hull_meV_per_atom": 25, "band_gap_eV": 0.19, "gap_is_direct": false, "least_direct_gap_eV": 0.24, "density_g_per_cm3": 6.38, "volume_Å3_per_atom": 11.16, "magnetic_order": "ferrimagnetic", "kind_of_order_is_decided_in_this_method": true, "net_moment_μB_per_formula_unit": 4.0, "formation_energy_with_spin_orbit_eV_per_atom": -1.12, "band_gap_with_spin_orbit_eV": 0.18, "dimensions_of_bonding": 3, "is_polar": true, "nearest_neighbours_Å": {"Te–O": 1.94, "Fe–O": 2.0, "Pd–O": 2.06}, "neighbours": {"Fe": "6 O (2 at 2.00, 2 at 2.01 and 2 at 2.02 Å) [FeO₆ octahedron, angles 75 to 100°]", "Pd": "6 O (2 at 2.06, 2 at 2.08 and 2 at 2.09 Å) [PdO₆ octahedron, angles 76 to 102°]", "Te": "6 O at 1.94 Å [TeO₆ octahedron, angles 79 to 100°]", "O1": "1 Te at 1.94 Å, 1 Fe at 2.02 Å and 1 Pd at 2.06 Å", "O2": "1 Te at 1.94 Å, 1 Fe at 2.01 Å and 1 Pd at 2.08 Å", "O3": "1 Te at 1.94 Å, 1 Fe at 2.00 Å and 1 Pd at 2.09 Å"}, "shortest_distances_of_other_pairs_Å": {"Fe–Pd": 3.07}, "lowest_mixture_of_other_formulas": [{"formula": "Fe2TeO6", "space_group": "P4_2/mnm", "share_of_atoms": 0.5, "formation_energy_eV_per_atom": -1.507, "structure_is_from": "the Materials Project"}, {"formula": "Pd2O3", "space_group": "Cmmm", "share_of_atoms": 0.278, "formation_energy_eV_per_atom": -0.599, "structure_is_from": "OQMD"}, {"formula": "TeO3", "space_group": "R-3c", "share_of_atoms": 0.222, "formation_energy_eV_per_atom": -1.043, "structure_is_from": "the Materials Project"}], "energy_above_that_mixture_meV_per_atom": 25}, "notes_on_the_results": {"notes": ["Through its 6 O, Fe shares edges with 1 Pd and 1 Te, and corners with 4 Pd and 4 Te. Through its 6 O, Pd shares edges with 1 Fe and 1 Te, and corners with 4 Fe and 4 Te. Through its 6 O, Te shares edges with 1 Fe and 1 Pd, and corners with 4 Fe and 4 Pd.", "The formation energy is relative to Fe's fitted energy, fcc Pd (ferromagnetic in r²SCAN, unlike the real metal; the moments lower that metal by about 10 meV per Pd atom), trigonal Te and O₂'s fitted energy.", "A distortion to a lower symmetry strains the crystal by up to 1.3% and shifts atoms by up to 0.08 Å, which is averaged out in the structure that is given. Before that averaging, Pd has 6 O at 2.01 to 2.17 Å; Fe has 6 O at 1.96 to 2.05 Å.", "Occupations of the d shells' natural orbitals, out of 1 for each spin, with U = 2.5 eV on Fe: Fe, majority 1.00, 0.99 × 3, 0.98 and minority 0.25, 0.24, 0.11, 0.10, 0.07.", "The electrons with a U may settle in several states, and this is the lowest that a search found in this cell.", "The band gap is indirect, from a point near k = (0.27, 0.27, 0.42) to a point near k = (0.19, 0.18, 0.33). At their nearest, the two edges' k-points lie 0.24 Å⁻¹ apart. Both edges of the gap belong to the minority spin. The least direct gap within one spin lies at a point near k = (0.24, 0.23, 0.47). Here k is in the reciprocal axes of the conventional cell.", "Spin–orbit coupling changes the gap by at most a third, and on average narrows the direct gaps by under a third of the least one, so the bands are taken not to be inverted by it.", "The crystal has moments on Pd, which has no U, and in our tests on such compounds so narrow a gap in r²SCAN+U was typically a seventh of HSE06's."]}, "run_times": {"relaxation_and_ground_state": ["The learned potential PET-OMat, first guess at the structure, which DFT may not use (18 atoms): 16 s on 4 vCPUs (AMD EPYC).", "r²SCAN+U single point, 2 runs (18 atoms, 75 k-points, spin-polarised): 49 to 52 s each on 4 vCPUs (AMD EPYC).", "r²SCAN+U single point (72 atoms, 32 k-points, spin-polarised, light settings): 17 min on 16 vCPUs (AMD EPYC).", "r²SCAN+U search for the lowest filling of the orbitals, 3 runs (spin-polarised, light settings): from 23 s to 1.9 min (both of those: 18 atoms, 18 k-points) on 4 vCPUs (AMD EPYC), summing to 3.1 min.", "r²SCAN+U single point, 12 runs: from 20 s (18 atoms, 128 k-points, light settings) to 46 s (18 atoms, 128 k-points, spin-polarised, light settings) on 4 vCPUs (AMD EPYC), summing to 6.8 min.", "r²SCAN+U single point, 39 runs (spin-polarised): from 13 s (18 atoms, 96 k-points, light settings) to 1.9 min (36 atoms, 96 k-points) on 16 vCPUs (AMD EPYC), summing to 25 min.", "r²SCAN+U relaxation, 12 runs (spin-polarised): from 40 s (18 atoms, 100 k-points, 6 steps) to 5.2 min (36 atoms, 120 k-points, 12 steps) on 16 vCPUs (AMD EPYC), summing to 23 min.", "r²SCAN+U single point with band energies, 4 runs (18 atoms, spin-polarised): from 19 s (64 k-points, bands at 21 k-points) to 61 s (180 k-points, bands at 192 k-points) on 16 vCPUs (AMD EPYC), summing to 2.6 min.", "r²SCAN+U+SOC single point with band energies, 2 runs (18 atoms, 64 k-points): 2.9 min (bands at 21 k-points) and 19 min (with a search for the band edges over many further k-points) on 16 vCPUs (AMD EPYC).", "Together these used 25 vCPU-hours."]}}